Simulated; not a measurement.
{"formula": "SrGaSn2", "space_group": "C2/c", "property": "Bader charges", "method": {"name": "r²SCAN, with Bader's analysis of the density", "program": "our DFT code", "known_error": "In our tests on over 100 crystals, our DFT code's and VASP's mean charges of an element differed by 0.01 e in the median, and by about 0.3 e at most, in perchlorates, where our DFT code's match a calculation with all the electrons."}, "notes": ["A Bader charge is not an oxidation state: in a salt it's usually smaller, and in an alloy it also counts how the atoms share the space.", "Our own script averages the atoms' charges, and gives any maximum of the density on a bond between two like atoms of a non-metal or metalloid to those atoms.", "Electrons between the atoms, as in an electride, count as an atom's unless the density has a maximum there.", "The values leave out spin–orbit coupling.", "The remaining notes are on the crystal's structure and ground state.", "r²SCAN puts grey tin, the reference for Sn, about 0.1 eV per atom too far below white tin, the metal (against the real difference in Mehl et al., arXiv:2010.07168). So a metal's formation energy can be about 0.1 eV too high for each Sn atom, as our fit to measured intermetallics also finds, with a wide scatter. That changes its energy above the hull only where elemental Sn is a competing phase."], "values": {"mean_charges_e": {"Sr": 1.38, "Ga": -0.45, "Sn": -0.46}, "mean_basin_volumes_Å3": {"Sr": 21.0, "Ga": 23.8, "Sn": 33.5}}, "structure": {"cell": {"a": 6.256, "b": 12.781, "c": 6.288, "beta": 117.06}, "sites": [["Sr", "4e", 0, 0.134, 0.25], ["Ga", "4e", 0, 0.737, 0.25], ["Sn", "8f", 0.1553, 0.3983, 0.1281]], "relaxed_in": "r²SCAN", "starting_structure": "a calculated one from the Alexandria database"}, "ground_state": {"method": "r²SCAN", "program": "our DFT code", "energy_above_hull_meV_per_atom": 80, "magnetic_order": "none"}, "run_times": {"this_property": ["Our DFT code, r²SCAN single point with Bader charges (8 atoms, 480 k-points): 15 s on 16 vCPUs (AMD EPYC)."]}}